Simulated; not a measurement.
{"formula": "Ag2TiTeO6", "space_group": "R3", "property": "relaxed structure and formation energy", "method": {"name": "r²SCAN", "program": "dft", "known_error": "On oxides and halides in our tests, it missed measured formation enthalpies by 0.07 eV per atom and volumes by 1% on average. Its competing phases and elements may have used any of our builds. Put on one zero, their energies agreed within 0.13 meV per atom in nine of ten, but about one magnetic run in fifty ended in another state."}, "notes": ["A learned potential took the relaxation's first steps, and DFT finished it. No distortion of lower symmetry was looked for, except any that an order of spins or orbitals brings, so the crystal may be unstable against one.", "The values with spin–orbit coupling rest on a further run, with no atom moved. All the others leave it out.", "The hull is built from a list of measured and predicted phases of these elements, in the same method. Most of those were relaxed by a learned potential and then loosely by DFT, which in a few left the potential's cell as it was.", "In our tests the cohesive energies of 22 transition metals missed by 0.4 eV per atom on average, and a compound carries its elements' errors in proportion.", "A label such as Ag1 counts that element's sites, in the structure's order.", "Our list of phases has no other structure of this formula, so none was compared.", "r²SCAN puts Cu's and Ag's filled d levels too high, so such a compound's gap is typically 0.8 to 1.5 eV too narrow, and can close."], "structure": {"cell": {"a": 5.242, "c": 16.59}, "sites": [["Ag", "3a", 0, 0, 0], ["Ag", "3a", 0, 0, 0.2819], ["Ti", "3a", 0, 0, 0.4804], ["Te", "3a", 0, 0, 0.7997], ["O", "9b", 0.0032, 0.3928, 0.0721], ["O", "9b", 0.0588, 0.7121, 0.5368]], "relaxed_in": "r²SCAN", "before_relaxation": {"source": "a calculated one, made by putting other elements into a structure from the Materials Project or the Crystallography Open Database and relaxing it with the learned potential PET-OMat", "space_group": "R3", "cell": {"a": 5.316, "c": 16.784}, "sites": [["Ag", "3a", 0, 0, 0], ["Ag", "3a", 0, 0, 0.2778], ["Ti", "3a", 0, 0, 0.4765], ["Te", "3a", 0, 0, 0.7976], ["O", "9b", 0.0039, 0.3939, 0.0693], ["O", "9b", 0.0593, 0.7151, 0.5343]]}}, "values": {"formation_energy_eV_per_atom": -1.477, "energy_above_hull_meV_per_atom": 0, "cohesive_energy_eV_per_atom": 4.45, "band_gap_eV": 1.31, "gap_is_direct": false, "least_direct_gap_eV": 1.33, "density_g_per_cm3": 6.15, "volume_Å3_per_atom": 13.16, "magnetic_order": "none", "formation_energy_with_spin_orbit_eV_per_atom": -1.468, "band_gap_with_spin_orbit_eV": 1.27, "least_direct_gap_with_spin_orbit_eV": 1.29, "dimensions_of_bonding": 3, "is_polar": true, "nearest_neighbours_Å": {"Te–O": 1.92, "Ti–O": 1.93, "Ag–O": 2.37}, "neighbours": {"Ag1": "6 O (3 at 2.37 and 3 at 2.67 Å) and 3 Ag at 3.14 Å", "Ag2": "6 O (3 at 2.40 and 3 at 2.60 Å) and 3 Ag at 3.14 Å [AgO₆ octahedron, angles 65 to 103°]", "Ti": "6 O (3 at 1.93 and 3 at 2.03 Å) [TiO₆ octahedron, angles 77 to 99°]", "Te": "6 O (3 at 1.92 and 3 at 1.96 Å) [TeO₆ octahedron, angles 79 to 99°]", "O1": "1 Te at 1.92 Å, 1 Ti at 2.03 Å (Te–O–Ti 100°) and 2 Ag at 2.37 and 2.60 Å", "O2": "1 Ti at 1.93 Å, 1 Te at 1.96 Å (Ti–O–Te 103°) and 2 Ag at 2.40 and 2.67 Å"}, "shortest_distances_of_other_pairs_Å": {"Ag–Ti": 3.29}, "lowest_mixture_of_other_formulas": [{"formula": "Ag2TeO4", "space_group": "C2/c", "share_of_atoms": 0.7, "formation_energy_eV_per_atom": -0.679, "structure_is_from": "the Materials Project"}, {"formula": "TiO2", "space_group": "I4_1/amd", "share_of_atoms": 0.3, "formation_energy_eV_per_atom": -3.326, "structure_is_from": "the Materials Project"}], "energy_above_that_mixture_meV_per_atom": -3}, "notes_on_the_results": {"notes": ["Through its 6 O, Ag1 shares a face with 1 Te, edges with 3 Ag, and corners with 6 Ti and 3 Te. Through its 6 O, Ag2 shares a face with 1 Ti, edges with 3 Ag, and corners with 3 Ti and 6 Te. Through its 6 O, Ti shares a face with 1 Ag, edges with 3 Te, and corners with 9 Ag. Through its 6 O, Te shares a face with 1 Ag, edges with 3 Ti, and corners with 9 Ag.", "The formation energy is relative to fcc Ag, ω-Ti (lower in r²SCAN than its usual form), trigonal Te and O₂ molecules.", "The TiO₂ in the mixture lies 14 meV per atom below its usual form, which is in space group P4_2/mnm (COD 9001681).", "The relaxed crystal is itself among the listed phases, one from our own calculations.", "No moments survive from a start with parallel spins.", "The band gap is indirect, from a point near k = (0.29, −0.05, 0.61) to Γ. The least direct gap lies at Γ. Here k is in the reciprocal axes of the conventional cell."]}, "run_times": {"relaxation_and_ground_state": ["The learned potential PET-MAD, first guess at the structure, which DFT may not use (10 atoms): 14 s on 4 vCPUs (AMD EPYC).", "r²SCAN single point, 3 runs (10 atoms): from 7 s (4×4×4 k-mesh) to 14 s (320 k-points) on 4 vCPUs, summing to 32 s.", "r²SCAN relaxation (10 atoms, 81 k-points, 6 steps): 11 s on 4 vCPUs (Intel Xeon 6975P-C).", "r²SCAN single point with band energies, 3 runs (10 atoms, 81 k-points): from 5 s (bands at 15 k-points) to 24 s (bands at 91 k-points) on 4 vCPUs (Intel Xeon), summing to 39 s.", "r²SCAN+SOC single point with band energies (10 atoms, 4×4×4 k-mesh, bands at 11 k-points): 30 s on 4 vCPUs (Intel Xeon Platinum 8488C).", "Together these used 8.4 vCPU-minutes."]}}